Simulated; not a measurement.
{"formula": "Sm3ONSe2", "space_group": "C2/m", "property": "band gap", "method": {"name": "HSE06, without phonons or spin–orbit coupling", "program": "our DFT code", "known_error": "In our tests on six semiconductors with 4f electrons in the core, HSE06's gap was narrower than the measured one, mostly an edge of absorption, by 0.35 eV on average and by up to 0.6."}, "notes": ["Real 4f levels can lie within the gap, and absorb light below it.", "Coordinates of k are in the reciprocal axes of the conventional cell.", "The remaining notes are on the crystal's structure and ground state.", "Sm is calculated as trivalent, with its 4f electrons held in the core, so their moment and levels are left out. Its PAW file is pslibrary's, regenerated with an added f projector that was set by agreement with VASP.", "Sm's empty 4f level may really lie below the conduction band, and narrow the gap."], "structure": {"cell": {"a": 15.813, "b": 3.998, "c": 9.922, "beta": 97.81}, "sites": [["Sm", "4i", 0.046, 0, 0.261], ["Sm", "4i", 0.1962, 0, 0.6744], ["Sm", "4i", 0.3913, 0, 0.0537], ["O", "4i", 0.4639, 0, 0.8609], ["N", "4i", 0.0968, 0, 0.8118], ["Se", "4i", 0.2129, 0, 0.1503], ["Se", "4i", 0.3711, 0, 0.5269]], "relaxed_in": "r²SCAN", "starting_structure": "a calculated one from the Open Quantum Materials Database"}, "values": {"band_gap_eV": 2.85, "gap_type": "direct", "valence_top_at": "zone-boundary point k = (1, 0, 0)", "conduction_bottom_at": "zone-boundary point k = (1, 0, 0)", "least_direct_gap_eV": 2.85}, "ground_state": {"method": "r²SCAN", "program": "our DFT code", "energy_above_hull_meV_per_atom": 2, "band_gap_eV": 2.35, "magnetic_order_without_4f_moments": "none"}, "run_times": {"this_property": ["Our DFT code, HSE06 single point with band energies (14 atoms, 36 k-points, bands at 4 k-points): 5.7 min on 16 vCPUs (Intel Xeon)."]}}